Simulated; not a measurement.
{"formula": "K3TmOs2O9", "space_group": "P-3m1", "property": "relaxed structure and formation energy", "method": {"name": "r²SCAN", "program": "our DFT code", "known_error": "On compounds of trivalent lanthanides with 4f in the core in our tests, it missed measured volumes by 1.5% and five formation enthalpies by 0.1 eV per atom on average. Its competing phases and elements may have used any of our builds. Put on one zero, their energies agreed within 0.13 meV per atom in nine of ten, but about one magnetic run in fifty ended in another state."}, "notes": ["A learned potential took the relaxation's first steps, and DFT finished it. No distortion of lower symmetry was looked for, except any that an order of spins or orbitals brings, so the crystal may be unstable against one.", "The values with spin–orbit coupling rest on a further run, with no atom moved and the spins started along c. All the others leave it out. The coupling's change in the states at the Fermi level is from a coarse mesh of k-points, which in our tests left it up to 0.06 per eV per atom off.", "The hull is built from a list of measured and predicted phases of these elements, in the same method. Most of those were relaxed by a learned potential and then loosely by DFT, which in a few left the potential's cell as it was.", "The states at the Fermi level are averaged over about 0.1 eV.", "A label such as K1 counts that element's sites, in the structure's order.", "The formation energy is relative to bcc K, hcp Tm (taken without spin, though weak 5d moments would lower that metal by about 25 meV per atom in r²SCAN with 4f frozen), hcp Os and O₂ molecules.", "Our list of phases has no other structure of this formula, so none was compared.", "Tm is calculated as trivalent, with its 4f electrons held in the core, so their moment and levels are left out. Its PAW file is pslibrary's, regenerated with an added f projector that was set by agreement with VASP.", "Holding 4f in the core leaves false steps in formation energy from one lanthanide to the next. In our tests against measurement, and relative to La₂O₃, the sesquioxides in plain r²SCAN are bound too weakly by 0.4 eV for each Pr, 0.25 for Nd and 0.1 for Sm, and too strongly by up to 0.1 for Tb to Er and 0.2 for Tm. Gd's and Lu's, with 4f in the valence, are 0.15 and 0.2 too weak on that scale. The steps are smaller in alloys. The energy above the hull mostly cancels these steps. A frozen 4f shell overstates the lanthanides' contraction.", "Without a U, r²SCAN can turn an insulating oxide or halide with moments into a metal.", "Its values with spin–orbit coupling are our DFT code's without it, plus the changes that VASP finds in r²SCAN, since our DFT code can't add it with our PAW files that hold 4f electrons in the core.", "r²SCAN can give a metal moments that are too large, or that the real one lacks, and can choose the wrong order."], "caution": "Some of these results are doubtful; see the notes after them.", "structure": {"cell": {"a": 5.641, "c": 6.976}, "sites": [["K", "1a", 0, 0, 0], ["K", "2d", "1/3", "2/3", 0.3369], ["Tm", "1b", 0, 0, 0.5], ["Os", "2d", "1/3", "2/3", 0.8444], ["O", "3e", 0.5, 0, 0], ["O", "6i", 0.1777, 0.8223, 0.6886]], "relaxed_in": "r²SCAN", "before_relaxation": {"source": "a calculated one from the Alexandria database", "space_group": "P-3m1", "cell": {"a": 5.71, "c": 7.057}, "sites": [["K", "1a", 0, 0, 0], ["K", "2d", "1/3", "2/3", 0.3375], ["Tm", "1b", 0, 0, 0.5], ["Os", "2d", "1/3", "2/3", 0.8444], ["O", "3e", 0.5, 0, 0], ["O", "6i", 0.1774, 0.8226, 0.688]]}}, "values": {"formation_energy_eV_per_atom": -1.945, "energy_above_hull_meV_per_atom": 0, "band_gap_eV": 0.0, "states_at_fermi_level_per_eV_per_atom": 0.27, "unenhanced_sommerfeld_coefficient_mJ_per_K2_per_mol_of_atoms": 0.63, "density_g_per_cm3": 7.0, "volume_Å3_per_atom": 12.82, "magnetic_order_without_4f_moments": "antiferromagnetic", "kind_of_order_is_decided_in_this_method": false, "net_moment_without_4f_moments_μB_per_formula_unit": 0.0, "formation_energy_with_spin_orbit_eV_per_atom": -1.939, "band_gap_with_spin_orbit_eV": 0.0, "states_at_fermi_level_with_spin_orbit_per_eV_per_atom": 0.24, "dimensions_of_bonding": 3, "is_polar": false, "nearest_neighbours_Å": {"Os–O": 1.87, "Tm–O": 2.18, "K–O": 2.78}, "neighbours": {"K1": "12 O (6 at 2.78 and 6 at 2.82 Å) [KO₁₂ cuboctahedron]", "K2": "12 O (6 at 2.83, 3 at 2.86 and 3 at 2.89 Å) [KO₁₂ cuboctahedron]", "Tm": "6 O at 2.18 Å [TmO₆ octahedron]", "Os": "6 O (3 at 1.87 and 3 at 1.96 Å) [OsO₆ octahedron]", "O1": "2 Os at 1.96 Å (180° apart) and 4 K (2 at 2.82 and 2 at 2.86 Å)", "O2": "1 Os at 1.87 Å, 1 Tm at 2.18 Å and 4 K (1 at 2.78, 2 at 2.83 and 1 at 2.89 Å)"}, "shortest_distances_of_other_pairs_Å": {"K–Os": 3.43, "K–Tm": 3.45, "Os–Os": 3.91, "K–K": 3.97}, "lowest_mixture_of_other_formulas": [{"formula": "K2OsO4", "space_group": "Amm2", "share_of_atoms": 0.622, "formation_energy_eV_per_atom": -1.574, "structure_is_from": "our own calculations"}, {"formula": "Tm3OsO7", "space_group": "C222_1", "share_of_atoms": 0.244, "formation_energy_eV_per_atom": -3.141, "structure_is_by_analogy": true}, {"formula": "KOsO4", "space_group": "I4_1/a", "share_of_atoms": 0.133, "formation_energy_eV_per_atom": -1.404, "structure_is_by_analogy": true}], "energy_above_that_mixture_meV_per_atom": -11}, "notes_on_the_results": {"notes": ["Through its 6 O, Tm shares corners with 6 Os. Through its 6 O, Os shares corners with 3 Tm and 3 Os (Os–O–Os 180°). That count leaves out K.", "The relaxed crystal is itself among the listed phases, one from Alexandria.", "The magnetic order is undecided, since the lowest states are too close to rank with confidence."]}, "run_times": {"relaxation_and_ground_state": ["The learned potential PET-OMat, first guess at the structure, which DFT may not use (15 atoms): 10 s on 4 vCPUs (Intel Xeon).", "Our DFT code, r²SCAN single point, 7 runs (15 atoms): from 7 s (144 k-points, light settings) to 35 s (5×5×5 k-mesh, spin-polarised, light settings) on 4 vCPUs, summing to 2.3 min.", "Our DFT code, r²SCAN single point, 8 runs: from 10 s (15 atoms, 525 k-points) to 76 s (30 atoms, 72 k-points, spin-polarised, light settings) on 16 vCPUs (Intel Xeon), summing to 5.0 min.", "Our DFT code, r²SCAN relaxation, 3 runs (spin-polarised): from 16 s (15 atoms, 243 k-points, 6 steps) to 33 s (30 atoms, 144 k-points, 4 steps) on 16 vCPUs (Intel Xeon), summing to 74 s.", "Our DFT code, r²SCAN single point with band energies (30 atoms, 243 k-points, bands at 69 k-points, spin-polarised): 68 s on 16 vCPUs (Intel Xeon)."]}}